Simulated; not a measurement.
{"formula": "HgCd3Te4", "space_group": "I-42m", "property": "point defect", "of": {"defect": "Cd vacancy", "site": ["Cd", "2b", 0, 0, 0.5]}, "method": {"name": "HSE06 supercell at one k-point, with the atoms held where r²SCAN+rVV10 left them after a search in PBEsol, and corrected for its size", "program": "VASP 6.6.1, with our DFT code for the band gap and the permittivities, and pydefect 0.10.1 for the correction", "known_error": "This sort of defect wasn't checked systematically, but donors' levels deeper than 0.1 eV were 0.3 eV from measured ones on average, and anion vacancies' 0.5 eV."}, "notes": ["The remaining notes are on the crystal's structure and ground state.", "Without spin–orbit coupling, a narrow gap in r²SCAN+rVV10 of a compound of Sb, Te, Hg or Tl can be too wide as well as too narrow.", "With spin–orbit coupling a gap in r²SCAN+rVV10 is usually too narrow, so it needn't be nearer the real one than the gap without."], "caution": "Some of these results are doubtful; see the notes after them.", "values": {"host_band_gap_eV": 1.15, "stable_charges": [2, 0, -2], "further_charges_may_be_stable": true, "transition_levels": [{"charges": "+2/0", "above_valence_band_eV": 0.22, "below_conduction_band_eV": 0.93}, {"charges": "0/-2", "above_valence_band_eV": 0.54, "below_conduction_band_eV": 0.61}]}, "structure": {"cell": {"a": 6.518, "c": 13.042}, "sites": [["Hg", "2a", 0, 0, 0], ["Cd", "2b", 0, 0, 0.5], ["Cd", "4d", 0, 0.5, 0.25], ["Te", "8i", 0.2494, 0.2494, 0.3747]], "relaxed_in": "r²SCAN+rVV10", "starting_structure": "a calculated one from the Alexandria database"}, "ground_state": {"method": "r²SCAN+rVV10", "program": "our DFT code", "energy_above_hull_meV_per_atom": 3, "magnetic_order": "none"}, "notes_on_the_results": {"notes": ["Charges from +4 to −2 were calculated, in a supercell of 48 atoms whose images lie 12.2 Å apart. There, at one mean-value k-point, away from Γ, VASP relaxed 30 defect structures with PBEsol, and then, with r²SCAN+rVV10, the best at each charge that the defect held. A relaxation stops, often at its first step in the second functional, once it is predicted to gain under 4 meV more in the first or 8 meV in the second, and that gain is counted. One that runs out of steps may have up to 50 meV left. The size correction (after Kumagai and Oba) uses a static permittivity of 12.9. Of two sites it is on the one that is lowest at a charge of −2, by 0.02 eV in PBEsol. Its other charges were started only there, and on another site its levels may differ.", "VASP then ran HSE06 on five of the defect's structures and on the perfect cell, with the atoms held. Those are the states that were stable in r²SCAN or might become so, and the hybrid hasn't tested any other charge. The valence-band top is the perfect cell's highest level, moved by r²SCAN's step from its k-point to the true top, and the gap of 1.1 eV is HSE06's by our DFT code. These values leave out spin–orbit coupling, which narrows the ground state's gap by 0.25 eV.", "As the Fermi level rises through the gap, the defect's charge goes from +2 to 0, then −2. (+2/0) lies 0.22 eV above the valence-band top and 0.93 eV below the conduction-band bottom. It takes more than one electron at once, and there the charge +1 lies at most 0.22 eV higher (which is what a free hole adds to the charge of 0), so the size of any negative U isn't known. (0/−2) lies 0.54 eV above the valence-band top and 0.61 eV below the conduction-band bottom. It takes more than one electron at once (negative U), and there the charge −1 lies 0.30 eV higher.", "Counting from the valence-band top, the study from r²SCAN+rVV10's energies, in the same gap, has (+2/0) at 0.08 eV; (0/−2) at 0.38 eV.", "At a charge of −2, its 4 nearest Te (at first 2.82 Å away) move about 0.3 Å inwards. At a charge of 0, its 4 nearest Te (at first 2.82 Å away) move by 0.3 to 0.7 Å inwards, and two Te have formed a bond of 2.82 Å. At a charge of +2, its 4 nearest Te (at first 2.82 Å away) move about 0.65 Å inwards, and 4 atoms have between them formed 2 Te–Te bonds of 2.83 Å.", "At a charge of 0 or above, the vacancy's holes can bond the anions around it in many ways. So further starting structures brought those anions together, or moved one towards the empty site. The most promising new structures, if any, were also relaxed in r²SCAN+rVV10, and count where it finds them clearly lower. A still lower one isn't ruled out. That near the valence-band top, and at so high a charge, (+2/0) may not lie in the gap at all, given the error of the correction for the cell's size.", "Another form of this crystal is 1 meV per atom lower, so this one may be unstable to a distortion that this supercell can't hold."]}, "run_times": {"this_property": ["Our DFT code, r²SCAN single point, 2 runs (8 atoms): 5 s (32 k-points) and 15 s (147 k-points) on 4 vCPUs (Intel Xeon 6975P-C).", "Our DFT code, r²SCAN single point with band energies, 3 runs (8 atoms, 75 k-points): from 7 s (bands at 4 k-points) to 22 s (bands at 61 k-points) on 4 vCPUs (AMD EPYC), summing to 49 s.", "Our DFT code, HSE06 single point (8 atoms, 75 k-points): 80 s on 16 vCPUs (Intel Xeon).", "Our DFT code, r²SCAN DFPT Γ-point phonons, permittivity and Born charges with their ground state (8 atoms, 147 k-points, further k-points of its own for the field's response): 69 s on 16 vCPUs (AMD EPYC).", "pydefect, finite-size charge corrections, 40 runs: 1 to 4 s each on 4 vCPUs, summing to 94 s.", "Its runs, timed or not, include those on the perfect crystal, and the semilocal search for the defect's structures."]}}